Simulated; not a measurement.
{"formula": "Pd9Pt2Au", "space_group": "P4/mmm", "property": "electric field gradients and quadrupole couplings", "method": {"name": "r²SCAN", "program": "our DFT code", "known_error": "These runs use our DFT code's usual PAW data, as the ground state did."}, "notes": ["The gradients are for atoms at rest. Vzz is the tensor's principal value of largest size. A coupling is the size of eQVzz/h, for the isotope's tabulated quadrupole moment Q (Stone, IAEA, INDC(NDS)-0833, 2021). A site's number counts its element's sites in the structure's order.", "Spin–orbit coupling is left out, which can move the gradients at and beside Pt and Au. In our tests it moved some heavy elements' by next to nothing, and Bi's in Bi₂Se₃ by over half.", "The gradients are those of the magnetic state, whose order, uneven filling of the orbitals or slight distortion can give a site a gradient or an asymmetry that the structure's symmetry forbids. Where it makes a site's atoms differ, the largest is given. An NQR line leaves out the hyperfine field of that order, which would split it.", "The remaining notes are on the crystal's structure and ground state.", "The magnetic orders were compared without spin–orbit coupling, which is strong on Pt, and can change which is lowest."], "caution": "Some of these results are doubtful; see the notes after them.", "values": {"sites": {"Pd1": {"Vzz_1e21_V_per_m2": 2.49, "asymmetry": 0.0, "isotope": "105Pd", "quadrupole_coupling_size_MHz": 39.8, "highest_NQR_line_MHz": 11.9}, "Pd2": {"Vzz_1e21_V_per_m2": null}, "Pd3": {"Vzz_1e21_V_per_m2": -1.49, "asymmetry": 0.0, "isotope": "105Pd", "quadrupole_coupling_size_MHz": 23.8, "highest_NQR_line_MHz": 7.15}, "Pd4": {"Vzz_1e21_V_per_m2": -0.51, "asymmetry": 0.48, "isotope": "105Pd", "quadrupole_coupling_size_MHz": 8.16, "highest_NQR_line_MHz": 2.35}, "Pt": {"Vzz_1e21_V_per_m2": null}, "Au": {"Vzz_1e21_V_per_m2": 2.02, "asymmetry": 0.0, "Vzz_axis": "along c", "isotope": "197Au", "quadrupole_coupling_size_MHz": 26.7, "highest_NQR_line_MHz": 13.3}}}, "structure": {"cell": {"a": 3.93, "c": 11.799}, "sites": [["Pd", "1a", 0, 0, 0], ["Pd", "2e", 0, 0.5, 0.5], ["Pd", "2g", 0, 0, 0.3348], ["Pd", "4i", 0, 0.5, 0.1703], ["Pt", "2h", 0.5, 0.5, 0.336], ["Au", "1c", 0.5, 0.5, 0]], "relaxed_in": "r²SCAN", "starting_structure": "a calculated one from the Alexandria database"}, "ground_state": {"method": "r²SCAN", "program": "our DFT code", "energy_above_hull_meV_per_atom": 7, "magnetic_order": "ferromagnetic", "kind_of_order_is_decided_in_this_method": false}, "notes_on_the_results": {"notes": ["In 10²¹ V/m², Vzz comes out as −1.53 (asymmetry 0.23) at Pd2 and −0.42 (asymmetry 0.00) at Pt. That isn't given as a value, since it changes much with the k-points.", "At Au, a coarser mesh of k-points changes the gradient by 15%.", "By Löwdin's projections in our DFT code, Au's d orbitals hold 9.70 electrons, and dxy + dx²−y² − (dxz + dyz)/2 − dz² is +0.01, with z along the axis of Vzz. These counts move charge from anions to cations, so they compare only between sites with like neighbours, and to about 0.03 electron. A positive imbalance makes Vzz more positive, but uneven p orbitals, which aren't counted, often outweigh it.", "The gradient at Pd1, Pd3 and Pd4 is what is left of large parts that cancel. In our repeats of gradients over 0.3 × 10²¹ V/m² that passed our other checks, our DFT code's and VASP's sizes differed by over a quarter at 3 of 36 sites of Pd.", "The gradient at Au is less sure than the known error says. Those of linear gold(I) were 11 to 38% too small, and those of square-planar gold(III) up to 1.9 mm/s off, most of all where the measured one is near zero.", "At Pd1, Pd3 and Pd4, a coarser mesh of k-points may change the gradient by up to a quarter, or by 0.04 × 10²¹ V/m² where it is small.", "The remaining notes are on the crystal's structure and ground state.", "The magnetic order is undecided, since the lowest states are too close to rank with confidence. DFT often gives a metal weak moments that the real one lacks, so this one's may not be real.", "Spin–orbit coupling takes the ground state's largest spin moment from 0.49 to 0.21 μB."]}, "run_times": {"this_property": ["Our DFT code, r²SCAN single point with electric field gradients, 3 runs (12 atoms, 1,014 k-points, spin-polarised): 61 s to 1.8 min each on 16 vCPUs (Intel Xeon), summing to 3.9 min.", "Our DFT code, r²SCAN search for the lowest filling of the orbitals with electric field gradients (12 atoms, 1,014 k-points, spin-polarised): 1.9 min on 16 vCPUs (Intel Xeon).", "Our DFT code, r²SCAN single point with electric field gradients on a coarser k-mesh as a check (12 atoms, 486 k-points, spin-polarised): 71 s on 4 vCPUs (Intel Xeon).", "Our DFT code, r²SCAN single point (12 atoms, 486 k-points, spin-polarised): 29 s on 16 vCPUs (AMD EPYC).", "Together these used 1.8 vCPU-hours."]}}